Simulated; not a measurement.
{"formula": "TaTe3", "space_group": "Cmcm", "property": "plasma frequency and Fermi velocity", "method": {"name": "r²SCAN+rVV10", "program": "The DFT code and BoltzTraP2 26.3.1", "known_error": "In our tests on 28 metals, its plasma frequencies missed the measured ones by 13% in the median and were mostly too high, most of all in the magnets Fe and FeSn, at 1.7 and 2.6 times the measured."}, "notes": ["BoltzTraP2 interpolated the bands from 465 irreducible k-points. The sums over the Fermi surface are at 300 K, without spin–orbit coupling. The plasma frequency is Drude's, unscreened. All electrons are taken to have one mean free path λ, which isn't calculated. Correlations that make electrons heavier are left out."], "caution": "The crystal's structure or ground state is in some doubt; see the notes after the results.", "values": {"plasma_frequency_eV": 3.19, "rms_fermi_velocity_1e5_m_per_s": 4.9, "resistivity_times_mean_free_path_1e-16_ohm_m2": 25.0, "lowest_plasma_frequency_eV": 1.42, "highest_plasma_frequency_eV": 4.49, "resistivity_times_mean_free_path_along_best_axis_1e-16_ohm_m2": 12.9, "resistivity_times_mean_free_path_along_worst_axis_1e-16_ohm_m2": 110}, "structure": {"cell": {"a": 3.641, "b": 13.544, "c": 8.717}, "sites": [["Ta", "4c", 0, 0.2378, 0.25], ["Te", "4c", 0, 0.5817, 0.25], ["Te", "8f", 0, 0.1491, 0.5663]], "relaxed_in": "r²SCAN+rVV10", "starting_structure": "a calculated one from the Alexandria database"}, "ground_state": {"method": "r²SCAN+rVV10", "program": "dft", "energy_above_hull_meV_per_atom": 15, "magnetic_order": "none"}, "notes_on_the_results": {"notes": ["The plasma frequency is 4.49 eV along a, 2.88 along c and 1.42 along b, with a root mean square of 3.19. On their own k-mesh, these sums have 0.43 states per eV and atom at the Fermi level.", "The resistivity times λ is 12.9 × 10⁻¹⁶ Ω m² along a, 29.8 along c and 110 along b, with a harmonic mean of 25.0.", "The remaining notes are on the crystal's structure and ground state.", "Another structure of this formula, one built by analogy with a form of TaSe₃, in space group P2_1/m, lies 13 meV per atom below the crystal."]}, "run_times": {"this_property": ["r²SCAN+rVV10 single point with band energies, 5 runs (8 atoms, 270 k-points): from 9 s (bands at 81 k-points) to 21 s (bands at 320 k-points) on 16 vCPUs (AMD EPYC), summing to 76 s.", "BoltzTraP2, band interpolation and Boltzmann transport, 3 runs (8 atoms, 5 bands): from 3 s (81 irreducible k-points) to 5 s (465 irreducible k-points) on 4 vCPUs (AMD EPYC), summing to 12 s.", "Together these used 21 vCPU-minutes."]}}